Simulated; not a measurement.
{"material": "Lu on ZnO(000-1)", "family": "contacts to zinc oxide and gallium oxide", "design": {"semiconductor": "ZnO", "face": "(000-1)", "contact": "Lu"}, "method": "Our DFT code. The contact is strained by up to 7% to fit the semiconductor's face, in up to eight orientations. For each, the learned potential PET-MAD searches where the two crystals end and how their outer atoms lie. Cells are ranked by its interface energy plus its energy for straining 1 nm of the contact. The lowest four, of those within 0.4 J/m² of the lowest, are relaxed in r²SCAN with PAW at 480 eV. Each alternates semiconductor and contact, with no vacuum and two interfaces, which are searched separately. Unless the face is polar, its barrier is the mean of the two. The electrostatic potential in the semiconductor's middle places the bulk's HSE06 band edges against r²SCAN's Fermi level, and the result is the mean over the cells. A cell's k-mesh is shifted to leave out the zone's centre and its other high-symmetry points, so that r²SCAN's narrow gap holds the Fermi level back less. VASP supplied the edges' small steps from the k-mesh to the true extrema, and the valence edge's rise by spin–orbit coupling.", "check_against_measurements": {"summary": "This method failed its comparison with measurements on such contacts. Against published electron barriers of 28 contacts on ZnO and β-Ga₂O₃, it was 0.57 eV off (root mean square), and 0.28 eV too low on average. The difference between two contacts was 0.75 eV off, which is worse than the 0.25 eV of predicting none, as it makes barriers vary with the metal far more than measured ones do. Compounds and interface energies are unchecked. That comparison came before the search was made to favour stoichiometric faces, and a rerun of most of its cases was still worse than predicting none. The calculated gaps of ZnO and β-Ga₂O₃ are only 2.50 and 4.19 eV, against a measured 3.35 (as quoted in Allen's thesis, University of Canterbury, 2008) and 4.88 (as quoted by Mock et al., Physical Review B 96, 245205, 2017), so hole barriers are probably too low. So these values are this method's, and aren't known to be a real contact's.", "properties": {}}, "known_limit": "Where our DFT code holds a lanthanide's 4f shell in the core, it uses pslibrary's PAW files with an added f projector. That projector was set by agreement with VASP, so a repeat in VASP isn't wholly independent.", "no_result": "1 of its 1 cells gave no result, as their electrons didn't reach self-consistency, their distances or energies were impossible, or their runs were lost.", "run_times": ["structure search with the learned potential PET-MAD (98 atoms): 520 s on 16 vCPUs (AMD EPYC).", "r²SCAN relaxation in our DFT code (98 atoms): 334 s on 16 vCPUs (AMD EPYC).", "r²SCAN single point in our DFT code (98 atoms): 548 s on 16 vCPUs (AMD EPYC)."]}